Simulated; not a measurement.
{"formula": "ScFe6Ge4", "space_group": "R-3m", "property": "surface energy and work function", "of": {"face": "(0 0 0 1)", "termination": "half a plane of ScGe2, with 3 Fe at 2.07 Å beneath it as cut"}, "method": {"name": "r²SCAN on a slab", "program": "dft", "known_error": "In our r²SCAN tests on four faces of Fe and Ni, work functions were 0.25 to 1.0 eV too low, and Fe's mean surface energy matched measurement; other magnets' are untested."}, "notes": ["The slab was started in the crystal's magnetic order, and no other was tried at the face.", "The surface stress is rough: in our test on one face of a metal, it went from 0.8 to 1.9 N/m with the mesh and the thickness.", "The moments are sizes, for each element's outermost atoms, however deep those lie. Each is within a sphere whose radius is about 0.4 of its atom's shortest bond, so a change in that bond at the face changes the value by that alone.", "The cut leaves half of one plane on each side, and a face that ends in a whole plane can have very different values.", "The cut breaks 26.7 Fe–Ge (2.52 to 2.55 Å), 26.7 Sc–Fe (3.28 Å) and 13.3 Sc–Ge (2.61 to 2.94 Å) bonds per nm², for the two new faces together.", "The slab is bare and stoichiometric. A learned potential (PET-OMat) chose its cut and starting positions, from which r²SCAN relaxed it. A reconstruction may have been missed, and no other thickness was tried.", "The remaining notes are on the crystal's structure and ground state.", "r²SCAN can give a metal moments that are too large, or that the real one lacks, and can choose the wrong order."], "values": {"surface_energy_J_per_m2": 1.57, "work_function_eV": 4.15, "tensile_surface_stress_averaged_over_directions_N_per_m": 1.5, "outer_atoms_move_out_from_slab_middle_A": {"Ge": {"least": -0.15, "greatest": -0.04}, "Sc": -0.05}, "moment_within_spheres_of_topmost_atoms_μB": {"Fe": 2.78}, "their_moment_within_spheres_in_the_crystal_μB": {"Fe": 2.71}}, "structure": {"cell": {"a": 5.095, "c": 19.977}, "sites": [["Sc", "3a", 0, 0, 0], ["Fe", "18h", 0.1623, 0.8377, 0.4368], ["Ge", "6c", 0, 0, 0.1306], ["Ge", "6c", 0, 0, 0.3329]], "relaxed_in": "r²SCAN", "starting_structure": "a calculated one from the Materials Cloud three-dimensional crystals database, as copied in the data set Massive Atomic Diversity", "slab": {"atoms": 44, "thickness_A": 13.3, "surface_cell": {"a": 5.09, "b": 8.82, "gamma": 90.0}}}, "ground_state": {"method": "r²SCAN", "program": "dft", "energy_above_hull_meV_per_atom": 0, "magnetic_order": "antiferromagnetic"}, "notes_on_the_results": {"notes": ["Another cut of this face gives 1.57 J/m²."]}, "run_times": {"this_property": ["The learned potential PET-OMat, first guess at the structure, which DFT may not use (22 atoms): 9 s on 4 vCPUs (Intel Xeon).", "The learned potential PET-OMat, screening and relaxations of candidate slabs, 3 runs (at most 96 atoms): from 40 s (1 face) to 2.0 min (7 faces) on 16 vCPUs (AMD EPYC), summing to 4.2 min.", "r²SCAN relaxation in a fixed cell, 5 runs (spin-polarised, cell with vacuum): from 25 s (22 atoms, 64 k-points, 4 steps) to 6.4 min (66 atoms, 24 k-points, 6 steps) on 16 vCPUs (AMD EPYC), summing to 19 min.", "r²SCAN single point, 9 runs (spin-polarised): from 34 s (22 atoms, 121 k-points, cell with vacuum) to 6.1 min (44 atoms, 385 k-points) on 16 vCPUs (AMD EPYC), summing to 27 min.", "Together these used 13 vCPU-hours.", "These runs were for 5 cuts of its faces together."]}}